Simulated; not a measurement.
{"formula": "C4H14F5N2Sc", "space_group": "Ibam", "property": "Bader charges", "method": {"name": "r²SCAN+rVV10, with Bader's analysis of the density", "program": "our DFT code", "known_error": "In our tests on over 100 crystals, our DFT code's and VASP's mean charges of an element differed by 0.01 e in the median, and by about 0.3 e at most, in perchlorates, where our DFT code's match a calculation with all the electrons."}, "notes": ["Sites are numbered by element in the order of the structure's list, and are given only where an element's atoms differ by 0.05 e or more.", "A Bader charge is not an oxidation state: in a salt it's usually smaller, and in an alloy it also counts how the atoms share the space.", "Our own script averages the atoms' charges, and gives any maximum of the density on a bond between two like atoms of a non-metal or metalloid to those atoms.", "The remaining notes are on the crystal's structure and ground state.", "The gap in r²SCAN+rVV10 is typically 20 to 30% too narrow, by our tests."], "values": {"mean_charges_e": {"N": -1.16, "H": 0.24, "Sc": 2.25, "C": 0.16, "F": -0.8}, "charges_of_unlike_sites_e": {"H1": 0.48, "H2": 0.05, "H3": 0.03, "H4": 0.53, "C1": 0.32, "C2": 0.01}, "mean_basin_volumes_Å3": {"N": 12.2, "H": 4.7, "Sc": 8.1, "C": 8.2, "F": 16.1}}, "structure": {"cell": {"a": 9.098, "b": 11.274, "c": 8.245}, "sites": [["N", "8j", 0.2127, 0.2837, 0], ["H", "8j", 0.2041, 0.1936, 0], ["H", "16k", 0.0066, 0.3046, 0.1075], ["H", "16k", 0.1386, 0.5, 0.1065], ["H", "16k", 0.2309, 0.1887, 0.3967], ["Sc", "4a", 0, 0, 0.25], ["C", "8j", 0.064, 0.3373, 0], ["C", "8j", 0.0757, 0.4714, 0], ["F", "4c", 0, 0, 0], ["F", "16k", 0.1551, 0.1258, 0.2412]], "relaxed_in": "r²SCAN+rVV10", "starting_structure": "a measured one from the Crystallography Open Database"}, "ground_state": {"method": "r²SCAN+rVV10", "program": "our DFT code", "energy_above_hull_meV_per_atom": 44, "magnetic_order": "none"}, "run_times": {"this_property": ["Our DFT code, r²SCAN+rVV10 single point with Bader charges (52 atoms, 96 k-points): 18 s on 16 vCPUs (AMD EPYC)."]}}